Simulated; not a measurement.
{"material": "amorphous La₀.₇Ti₀.₃O₁N₀.₄₃ on GaN", "family": "amorphous insulators on GaN and silicon carbide", "design": {"channel": "GaN", "host": "La", "guest": "Ti", "share": 0.3, "nitrogen": 0.3}, "what": "one periodic stack of amorphous La₀.₇Ti₀.₃O₁N₀.₄₃ and GaN(0001), with two interfaces", "formula": "Ga120La28Ti12H18N140O45", "method": "Quenched from the melt with the learned potential PET-MAD, and partly relaxed in r²SCAN with the channel's inner planes held. The barriers use this stack's line-up, HSE06 edges for the channel, and dielectric-dependent PBE0 edges for the vibrating glass. The channel is two mirrored halves, whose backs are capped with hydrogen and face each other across a gap.", "check_against_measurements": {"summary": "Barriers for holes were compared with 18 photoemission values from three groups, mostly of simple oxides on GaN. A change of insulator within one group's values was 0.63 eV off, against 1.03 eV for predicting no change, but among the metal oxides alone it was hardly better than predicting no change. Barriers for electrons failed the same check (1.6 eV off, no better than no change), and oxynitrides, the interface's own dipole and the other properties are unchecked.", "properties": {"barrier for holes": {"bar": "missed, with an error in a change of 0.63 eV, where 0.5 was allowed and predicting no change gives 1.03", "least_change_taken_as_resolved": "0.65 eV"}}, "failed": {"barrier for electrons": "an error in a change of 1.63 eV, against a bar of 0.50 and 1.60 for predicting no change"}}, "known_limit": "Against 12 measured cases on GaN and SiC, ten of this method's conduction edges were within about 0.8 eV, as often high as low. MgO's was about 3 eV too low, and that of an oxide of Al and Ti 1.5 eV too high. So a change in the barrier for electrons between insulators was no better than predicting none.", "caveats": ["By our own rule, a cell is partly crystallised if its cations' strongest Bragg peak is over half a perfect crystal's. Glassy ones have 0.15 to 0.4 of it, and some lie between.", "The hybrid's gaps of these glasses can miss those of real films by about 2 eV either way. Silica's is 9.9 eV against a measured 8.9 (Afanas'ev and Stesmans, 2000), and MgO's barriers on GaN are 2.3 eV for holes and 0.1 for electrons, against a measured 1.2 and 2.8 (Supardan and colleagues, 2019)."], "against_photoemission": "This very pair wasn't compared. In the check's La₂O₃ on GaN, the barrier for holes is 0.97 eV below one group's measured value. Nitrogen moves the valence edge, and this design may miss by another amount.", "quench_ps": 13.8, "partly_crystallised": false, "strongest_bragg_peak_of_the_cations": 0.24, "barriers_ev": {"electrons": 1.406, "holes": -0.958}, "r2scan_gap_at_one_k_point_ev": 0.792, "largest_force_left_ev_angstrom": 0.364, "structure_from_learned_potential": {"lattice_angstrom": [[9.567, 5.524, 0.0], [-9.567, 5.524, 0.0], [0.0, 0.0, 47.089]], "sites_fractional": [["Ga", 0.0046, 0.5063, 0.5955], ["Ga", 0.169, 0.8389, 0.596], ["Ga", 0.0051, 0.0107, 0.5972], ["Ga", 0.1663, 0.3325, 0.5834], ["Ga", 0.3289, 0.6614, 0.5993], ["Ga", 0.3377, 0.1738, 0.5949], ["Ga", 0.5001, 0.4999, 0.5979], ["Ga", 0.6696, 0.8403, 0.5977], ["Ga", 0.5014, 0.0014, 0.5885], ["Ga", 0.6691, 0.3384, 0.5972], ["Ga", 0.8353, 0.6701, 0.5884], ["Ga", 0.8378, 0.1693, 0.6004], ["N", 0.1711, 0.6729, 0.5822], ["N", 0.3367, 0.0061, 0.5812], ["N", 0.171, 0.1671, 0.5793], ["N", 0.3366, 0.5016, 0.5814], ["N", 0.4977, 0.8305, 0.5832], ["N", 0.505, 0.3389, 0.5821], ["N", 0.6655, 0.6695, 0.5836], ["N", 0.8349, 0.0048, 0.5832], ["N", 0.6717, 0.1704, 0.5837], ["N", 0.835, 0.5021, 0.5815], ["N", 0.0007, 0.8399, 0.582], ["N", 0.9978, 0.3342, 0.5821], ["Ga", 0.168, 0.6678, 0.5411], ["Ga", 0.3324, 0.0006, 0.5396], ["Ga", 0.167, 0.1635, 0.5385], ["Ga", 0.3373, 0.5038, 0.5396], ["Ga", 0.4995, 0.831, 0.5407], ["Ga", 0.5008, 0.3343, 0.5409], ["Ga", 0.6648, 0.667, 0.5405], ["Ga", 0.8337, 0.001, 0.5417], ["Ga", 0.6694, 0.1689, 0.5407], ["Ga", 0.8333, 0.4989, 0.5398], ["Ga", 0.0018, 0.8358, 0.54], ["Ga", 0.9958, 0.3329, 0.5397], ["N", 0.0, 0.5, 0.5271], ["N", 0.1667, 0.8333, 0.5271], ["N", 0.0, 0.0, 0.5271], ["N", 0.1667, 0.3333, 0.5271], ["N", 0.3333, 0.6667, 0.5271], ["N", 0.3333, 0.1667, 0.5271], ["N", 0.5, 0.5, 0.5271], ["N", 0.6667, 0.8333, 0.5271], ["N", 0.5, 0.0, 0.5271], ["N", 0.6667, 0.3333, 0.5271], ["N", 0.8333, 0.6667, 0.5271], ["N", 0.8333, 0.1667, 0.5271], ["Ga", 0.0, 0.5, 0.4855], ["Ga", 0.1667, 0.8333, 0.4855], ["Ga", 0.0, 0.0, 0.4855], ["Ga", 0.1667, 0.3333, 0.4855], ["Ga", 0.3333, 0.6667, 0.4855], ["Ga", 0.3333, 0.1667, 0.4855], ["Ga", 0.5, 0.5, 0.4855], ["Ga", 0.6667, 0.8333, 0.4855], ["Ga", 0.5, 0.0, 0.4855], ["Ga", 0.6667, 0.3333, 0.4855], ["Ga", 0.8333, 0.6667, 0.4855], ["Ga", 0.8333, 0.1667, 0.4855], ["N", 0.1667, 0.6667, 0.4719], ["N", 0.3333, 1.0, 0.4719], ["N", 0.1667, 0.1667, 0.4719], ["N", 0.3333, 0.5, 0.4719], ["N", 0.5, 0.8333, 0.4719], ["N", 0.5, 0.3333, 0.4719], ["N", 0.6667, 0.6667, 0.4719], ["N", 0.8333, 1.0, 0.4719], ["N", 0.6667, 0.1667, 0.4719], ["N", 0.8333, 0.5, 0.4719], ["N", 0.0, 0.8333, 0.4719], ["N", 1.0, 0.3333, 0.4719], ["Ga", 0.1667, 0.6667, 0.4304], ["Ga", 0.3333, 1.0, 0.4304], ["Ga", 0.1667, 0.1667, 0.4304], ["Ga", 0.3333, 0.5, 0.4304], ["Ga", 0.5, 0.8333, 0.4304], ["Ga", 0.5, 0.3333, 0.4304], ["Ga", 0.6667, 0.6667, 0.4304], ["Ga", 0.8333, 1.0, 0.4304], ["Ga", 0.6667, 0.1667, 0.4304], ["Ga", 0.8333, 0.5, 0.4304], ["Ga", 0.0, 0.8333, 0.4304], ["Ga", 1.0, 0.3333, 0.4304], ["N", 0.0, 0.5, 0.4168], ["N", 0.1667, 0.8333, 0.4168], ["N", 0.0, 0.0, 0.4168], ["N", 0.1667, 0.3333, 0.4168], ["N", 0.3333, 0.6667, 0.4168], ["N", 0.3333, 0.1667, 0.4168], ["N", 0.5, 0.5, 0.4168], ["N", 0.6667, 0.8333, 0.4168], ["N", 0.5, 0.0, 0.4168], ["N", 0.6667, 0.3333, 0.4168], ["N", 0.8333, 0.6667, 0.4168], ["N", 0.8333, 0.1667, 0.4168], ["Ga", 0.0, 0.5, 0.3752], ["Ga", 0.1667, 0.8333, 0.3752], ["Ga", 0.0, 0.0, 0.3752], ["Ga", 0.1667, 0.3333, 0.3752], ["Ga", 0.3333, 0.6667, 0.3752], ["Ga", 0.3333, 0.1667, 0.3752], ["Ga", 0.5, 0.5, 0.3752], ["Ga", 0.6667, 0.8333, 0.3752], ["Ga", 0.5, 0.0, 0.3752], ["Ga", 0.6667, 0.3333, 0.3752], ["Ga", 0.8333, 0.6667, 0.3752], ["Ga", 0.8333, 0.1667, 0.3752], ["N", 0.1667, 0.6667, 0.3616], ["N", 0.3333, 1.0, 0.3616], ["N", 0.1667, 0.1667, 0.3616], ["N", 0.3333, 0.5, 0.3616], ["N", 0.5, 0.8333, 0.3616], ["N", 0.5, 0.3333, 0.3616], ["N", 0.6667, 0.6667, 0.3616], ["N", 0.8333, 1.0, 0.3616], ["N", 0.6667, 0.1667, 0.3616], ["N", 0.8333, 0.5, 0.3616], ["N", 0.0, 0.8333, 0.3616], ["N", 1.0, 0.3333, 0.3616], ["H", 0.3333, 1.0, 0.34], ["H", 0.1667, 0.1667, 0.34], ["H", 0.3333, 0.5, 0.34], ["H", 0.5, 0.8333, 0.34], ["H", 0.6667, 0.6667, 0.34], ["H", 0.6667, 0.1667, 0.34], ["H", 0.8333, 0.5, 0.34], ["H", 0.0, 0.8333, 0.34], ["H", 1.0, 0.3333, 0.34], ["Ga", 0.9946, 0.4976, 0.9989], ["Ga", 0.1741, 0.8372, 0.9989], ["Ga", 0.9924, 0.9904, 0.9985], ["Ga", 0.1589, 0.3247, 0.998], ["Ga", 0.3313, 0.6683, 0.0009], ["Ga", 0.3245, 0.1646, 0.9989], ["Ga", 0.4981, 0.4996, 0.9985], ["Ga", 0.6595, 0.8462, 0.9976], ["Ga", 0.5111, 0.0271, 0.0016], ["Ga", 0.6563, 0.3128, 0.9995], ["Ga", 0.8347, 0.6629, 0.999], ["Ga", 0.8354, 0.1644, 0.0129], ["N", 0.161, 0.6633, 0.013], ["N", 0.334, 0.0057, 0.014], ["N", 0.1572, 0.1607, 0.0131], ["N", 0.3286, 0.4958, 0.0122], ["N", 0.4959, 0.8441, 0.0131], ["N", 0.4972, 0.3316, 0.0121], ["N", 0.6657, 0.6737, 0.0104], ["N", 0.8305, 0.9945, 0.0146], ["N", 0.6741, 0.1706, 0.0194], ["N", 0.8233, 0.4896, 0.0123], ["N", 0.0019, 0.8297, 0.0129], ["N", 0.0013, 0.3356, 0.014], ["Ga", 0.166, 0.6669, 0.0548], ["Ga", 0.3327, 0.0005, 0.0552], ["Ga", 0.1656, 0.1658, 0.0546], ["Ga", 0.333, 0.4991, 0.0544], ["Ga", 0.4999, 0.8351, 0.0549], ["Ga", 0.4994, 0.333, 0.0545], ["Ga", 0.6666, 0.6675, 0.0538], ["Ga", 0.8331, 0.9951, 0.0566], ["Ga", 0.6648, 0.1671, 0.0592], ["Ga", 0.8317, 0.4982, 0.0545], ["Ga", 0.0009, 0.8327, 0.0545], ["Ga", 0.0044, 0.3378, 0.0564], ["N", 0.0, 0.5, 0.0687], ["N", 0.1667, 0.8333, 0.0687], ["N", 0.0, 0.0, 0.0687], ["N", 0.1667, 0.3333, 0.0687], ["N", 0.3333, 0.6667, 0.0687], ["N", 0.3333, 0.1667, 0.0687], ["N", 0.5, 0.5, 0.0687], ["N", 0.6667, 0.8333, 0.0687], ["N", 0.5, 0.0, 0.0687], ["N", 0.6667, 0.3333, 0.0687], ["N", 0.8333, 0.6667, 0.0687], ["N", 0.8333, 0.1667, 0.0687], ["Ga", 0.0, 0.5, 0.1103], ["Ga", 0.1667, 0.8333, 0.1103], ["Ga", 0.0, 0.0, 0.1103], ["Ga", 0.1667, 0.3333, 0.1103], ["Ga", 0.3333, 0.6667, 0.1103], ["Ga", 0.3333, 0.1667, 0.1103], ["Ga", 0.5, 0.5, 0.1103], ["Ga", 0.6667, 0.8333, 0.1103], ["Ga", 0.5, 0.0, 0.1103], ["Ga", 0.6667, 0.3333, 0.1103], ["Ga", 0.8333, 0.6667, 0.1103], ["Ga", 0.8333, 0.1667, 0.1103], ["N", 0.1667, 0.6667, 0.1239], ["N", 0.3333, 1.0, 0.1239], ["N", 0.1667, 0.1667, 0.1239], ["N", 0.3333, 0.5, 0.1239], ["N", 0.5, 0.8333, 0.1239], ["N", 0.5, 0.3333, 0.1239], ["N", 0.6667, 0.6667, 0.1239], ["N", 0.8333, 1.0, 0.1239], ["N", 0.6667, 0.1667, 0.1239], ["N", 0.8333, 0.5, 0.1239], ["N", 0.0, 0.8333, 0.1239], ["N", 1.0, 0.3333, 0.1239], ["Ga", 0.1667, 0.6667, 0.1655], ["Ga", 0.3333, 1.0, 0.1655], ["Ga", 0.1667, 0.1667, 0.1655], ["Ga", 0.3333, 0.5, 0.1655], ["Ga", 0.5, 0.8333, 0.1655], ["Ga", 0.5, 0.3333, 0.1655], ["Ga", 0.6667, 0.6667, 0.1655], ["Ga", 0.8333, 1.0, 0.1655], ["Ga", 0.6667, 0.1667, 0.1655], ["Ga", 0.8333, 0.5, 0.1655], ["Ga", 0.0, 0.8333, 0.1655], ["Ga", 1.0, 0.3333, 0.1655], ["N", 0.0, 0.5, 0.1791], ["N", 0.1667, 0.8333, 0.1791], ["N", 0.0, 0.0, 0.1791], ["N", 0.1667, 0.3333, 0.1791], ["N", 0.3333, 0.6667, 0.1791], ["N", 0.3333, 0.1667, 0.1791], ["N", 0.5, 0.5, 0.1791], ["N", 0.6667, 0.8333, 0.1791], ["N", 0.5, 0.0, 0.1791], ["N", 0.6667, 0.3333, 0.1791], ["N", 0.8333, 0.6667, 0.1791], ["N", 0.8333, 0.1667, 0.1791], ["Ga", 0.0, 0.5, 0.2206], ["Ga", 0.1667, 0.8333, 0.2206], ["Ga", 0.0, 0.0, 0.2206], ["Ga", 0.1667, 0.3333, 0.2206], ["Ga", 0.3333, 0.6667, 0.2206], ["Ga", 0.3333, 0.1667, 0.2206], ["Ga", 0.5, 0.5, 0.2206], ["Ga", 0.6667, 0.8333, 0.2206], ["Ga", 0.5, 0.0, 0.2206], ["Ga", 0.6667, 0.3333, 0.2206], ["Ga", 0.8333, 0.6667, 0.2206], ["Ga", 0.8333, 0.1667, 0.2206], ["N", 0.1667, 0.6667, 0.2342], ["N", 0.3333, 1.0, 0.2342], ["N", 0.1667, 0.1667, 0.2342], ["N", 0.3333, 0.5, 0.2342], ["N", 0.5, 0.8333, 0.2342], ["N", 0.5, 0.3333, 0.2342], ["N", 0.6667, 0.6667, 0.2342], ["N", 0.8333, 1.0, 0.2342], ["N", 0.6667, 0.1667, 0.2342], ["N", 0.8333, 0.5, 0.2342], ["N", 0.0, 0.8333, 0.2342], ["N", 1.0, 0.3333, 0.2342], ["H", 0.3333, 1.0, 0.2559], ["H", 0.1667, 0.1667, 0.2559], ["H", 0.3333, 0.5, 0.2559], ["H", 0.5, 0.8333, 0.2559], ["H", 0.6667, 0.6667, 0.2559], ["H", 0.6667, 0.1667, 0.2559], ["H", 0.8333, 0.5, 0.2559], ["H", 0.0, 0.8333, 0.2559], ["H", 1.0, 0.3333, 0.2559], ["O", 0.8486, 0.6533, 0.9602], ["Ti", 0.3761, 0.7296, 0.8829], ["La", 0.4972, 0.1177, 0.8665], ["O", 0.2951, 0.2021, 0.7397], ["N", 0.0471, 0.0724, 0.6347], ["O", 0.2998, 0.1681, 0.9599], ["Ti", 0.9205, 0.7444, 0.7015], ["O", 0.6538, 0.8133, 0.8453], ["La", 0.6994, 0.7115, 0.9389], ["O", 0.5528, 0.692, 0.7873], ["O", 0.669, 0.8516, 0.6364], ["N", 0.6368, 0.3752, 0.854], ["N", 0.8758, 0.9027, 0.7639], ["Ti", 0.3554, 0.3904, 0.7317], ["O", 0.7273, 0.1436, 0.8516], ["O", 0.2337, 0.4587, 0.7443], ["O", 0.9241, 0.3347, 0.7328], ["Ti", 0.1722, 0.0217, 0.6515], ["N", 0.5838, 0.1583, 0.9668], ["O", 0.8394, 0.3714, 0.804], ["N", 0.0329, 0.6658, 0.7719], ["O", 0.6341, 0.2524, 0.6944], ["O", 0.1195, 0.299, 0.9591], ["La", 0.2401, 0.4968, 0.8055], ["La", 0.5107, 0.6898, 0.6675], ["N", 0.1789, 0.8785, 0.6343], ["O", 0.4817, 0.4915, 0.6368], ["N", 0.4873, 0.9228, 0.8904], ["O", 0.9242, 0.1937, 0.9067], ["N", 0.0611, 0.1818, 0.7111], ["La", 0.0401, 0.6805, 0.9322], ["O", 0.4194, 0.9792, 0.7522], ["Ti", 0.6996, 0.4099, 0.817], ["La", 0.2266, 0.2243, 0.855], ["Ti", 0.085, 0.3577, 0.7177], ["O", 0.2262, 0.6455, 0.9076], ["O", 0.9767, 0.4693, 0.9594], ["Ti", 0.7446, 0.4343, 0.8881], ["N", 0.5201, 0.4853, 0.7484], ["La", 0.1142, 0.1026, 0.9305], ["Ti", 0.1614, 0.0639, 0.7133], ["O", 0.5692, 0.3133, 0.7891], ["O", 0.3748, 0.7856, 0.6956], ["O", 0.6751, 0.352, 0.6355], ["Ti", 0.9668, 0.8603, 0.8768], ["La", 0.5063, 0.3251, 0.668], ["Ti", 0.5409, 0.515, 0.7906], ["La", 0.8389, 0.2454, 0.9446], ["O", 0.6998, 0.9761, 0.7154], ["Ti", 0.9984, 0.8189, 0.7606], ["O", 0.6467, 0.8866, 0.9589], ["O", 0.334, 0.1913, 0.6337], ["O", 0.298, 0.1044, 0.6861], ["La", 0.5182, 0.0247, 0.7091], ["O", 0.4975, 0.4964, 0.9586], ["N", 0.9523, 0.6082, 0.6894], ["N", 0.8404, 0.6758, 0.7371], ["N", 0.2568, 0.3869, 0.8856], ["La", 0.3569, 0.1072, 0.7813], ["N", 0.3918, 0.4134, 0.8166], ["O", 0.9922, 0.0203, 0.8598], ["O", 0.9529, 0.9638, 0.9603], ["O", 0.9554, 0.7603, 0.8455], ["O", 0.2166, 0.8501, 0.9604], ["La", 0.5129, 0.8635, 0.8141], ["O", 0.685, 0.2692, 0.909], ["La", 0.5463, 0.5587, 0.8648], ["O", 0.7504, 0.7511, 0.6888], ["O", 0.3456, 0.6798, 0.9621], ["La", 0.3014, 0.4948, 0.9343], ["La", 0.8614, 0.0002, 0.6687], ["O", 0.3802, 0.9913, 0.8227], ["La", 0.2168, 0.3738, 0.6509], ["N", 0.6553, 0.5147, 0.9049], ["La", 0.1409, 0.7642, 0.8188], ["La", 0.861, 0.097, 0.7523], ["La", 0.7395, 0.984, 0.8826], ["La", 0.6705, 0.7398, 0.7386], ["O", 0.8091, 0.8202, 0.8964], ["N", 0.1225, 0.8924, 0.7298], ["N", 0.3114, 0.6138, 0.6378], ["La", 0.8414, 0.8626, 0.8138], ["O", 0.495, 0.675, 0.9011], ["O", 0.3059, 0.7261, 0.7873], ["O", 0.378, 0.4346, 0.6924], ["O", 0.9378, 0.5297, 0.8903], ["Ti", 0.8518, 0.2188, 0.8212], ["La", 0.5063, 0.2972, 0.9348], ["La", 0.8263, 0.4769, 0.7547], ["O", 0.0314, 0.9379, 0.6826], ["O", 0.0949, 0.8912, 0.9031], ["La", 0.2372, 0.7357, 0.7435], ["O", 0.3593, 0.1793, 0.8931], ["N", 0.7807, 0.0602, 0.7991], ["La", 0.4409, 0.8978, 0.9426], ["N", 0.723, 0.5818, 0.8054], ["O", 0.0023, 0.5089, 0.6334], ["O", 0.1064, 0.4397, 0.6831], ["La", 0.8507, 0.3694, 0.6686], ["O", 0.8504, 0.1833, 0.6393], ["La", 0.1698, 0.6939, 0.6631], ["N", 0.3117, 0.6685, 0.8456], ["O", 0.1142, 0.9324, 0.7943], ["N", 0.0459, 0.3073, 0.8309], ["La", 0.0612, 0.4103, 0.8772]]}, "structure_after_r2scan": {"lattice_angstrom": [[9.567, 5.524, 0.0], [-9.567, 5.524, 0.0], [0.0, 0.0, 47.089]], "sites_fractional": [["Ga", 0.004, 0.5061, 0.596], ["Ga", 0.1707, 0.8368, 0.597], ["Ga", 0.006, 0.0087, 0.5978], ["Ga", 0.1676, 0.3343, 0.5839], ["Ga", 0.3287, 0.6577, 0.5997], ["Ga", 0.3384, 0.1726, 0.5955], ["Ga", 0.5011, 0.498, 0.5978], ["Ga", 0.6703, 0.8394, 0.598], ["Ga", 0.5009, 0.0, 0.5895], ["Ga", 0.6692, 0.3357, 0.5975], ["Ga", 0.836, 0.6686, 0.5894], ["Ga", 0.839, 0.167, 0.6006], ["N", 0.1713, 0.6709, 0.5822], ["N", 0.3369, 0.0054, 0.5813], ["N", 0.1717, 0.1683, 0.5799], ["N", 0.3389, 0.5006, 0.5808], ["N", 0.4983, 0.83, 0.5833], ["N", 0.5055, 0.3367, 0.582], ["N", 0.6668, 0.6689, 0.5834], ["N", 0.8365, 0.0033, 0.5831], ["N", 0.6723, 0.1679, 0.5836], ["N", 0.8338, 0.5004, 0.5814], ["N", 0.0024, 0.8379, 0.5824], ["N", 0.9986, 0.3345, 0.5821], ["Ga", 0.168, 0.6676, 0.5415], ["Ga", 0.3326, 0.0005, 0.5401], ["Ga", 0.1672, 0.1638, 0.5391], ["Ga", 0.3375, 0.5036, 0.5397], ["Ga", 0.4994, 0.831, 0.5411], ["Ga", 0.5009, 0.3341, 0.5412], ["Ga", 0.6651, 0.667, 0.541], ["Ga", 0.8339, 0.0009, 0.542], ["Ga", 0.6692, 0.1684, 0.5412], ["Ga", 0.833, 0.4988, 0.5402], ["Ga", 0.0019, 0.8355, 0.5407], ["Ga", 0.9959, 0.3331, 0.5401], ["N", 0.0, 0.5, 0.5271], ["N", 0.1667, 0.8333, 0.5271], ["N", 0.0, 0.0, 0.5271], ["N", 0.1667, 0.3333, 0.5271], ["N", 0.3333, 0.6667, 0.5271], ["N", 0.3333, 0.1667, 0.5271], ["N", 0.5, 0.5, 0.5271], ["N", 0.6667, 0.8333, 0.5271], ["N", 0.5, 0.0, 0.5271], ["N", 0.6667, 0.3333, 0.5271], ["N", 0.8333, 0.6667, 0.5271], ["N", 0.8333, 0.1667, 0.5271], ["Ga", 0.0, 0.5, 0.4855], ["Ga", 0.1667, 0.8333, 0.4855], ["Ga", 0.0, 0.0, 0.4855], ["Ga", 0.1667, 0.3333, 0.4855], ["Ga", 0.3333, 0.6667, 0.4855], ["Ga", 0.3333, 0.1667, 0.4855], ["Ga", 0.5, 0.5, 0.4855], ["Ga", 0.6667, 0.8333, 0.4855], ["Ga", 0.5, 0.0, 0.4855], ["Ga", 0.6667, 0.3333, 0.4855], ["Ga", 0.8333, 0.6667, 0.4855], ["Ga", 0.8333, 0.1667, 0.4855], ["N", 0.1667, 0.6667, 0.4719], ["N", 0.3333, 1.0, 0.4719], ["N", 0.1667, 0.1667, 0.4719], ["N", 0.3333, 0.5, 0.4719], ["N", 0.5, 0.8333, 0.4719], ["N", 0.5, 0.3333, 0.4719], ["N", 0.6667, 0.6667, 0.4719], ["N", 0.8333, 1.0, 0.4719], ["N", 0.6667, 0.1667, 0.4719], ["N", 0.8333, 0.5, 0.4719], ["N", 0.0, 0.8333, 0.4719], ["N", 1.0, 0.3333, 0.4719], ["Ga", 0.1667, 0.6667, 0.4304], ["Ga", 0.3333, 1.0, 0.4304], ["Ga", 0.1667, 0.1667, 0.4304], ["Ga", 0.3333, 0.5, 0.4304], ["Ga", 0.5, 0.8333, 0.4304], ["Ga", 0.5, 0.3333, 0.4304], ["Ga", 0.6667, 0.6667, 0.4304], ["Ga", 0.8333, 1.0, 0.4304], ["Ga", 0.6667, 0.1667, 0.4304], ["Ga", 0.8333, 0.5, 0.4304], ["Ga", 0.0, 0.8333, 0.4304], ["Ga", 1.0, 0.3333, 0.4304], ["N", 0.0, 0.5, 0.4168], ["N", 0.1667, 0.8333, 0.4168], ["N", 0.0, 0.0, 0.4168], ["N", 0.1667, 0.3333, 0.4168], ["N", 0.3333, 0.6667, 0.4168], ["N", 0.3333, 0.1667, 0.4168], ["N", 0.5, 0.5, 0.4168], ["N", 0.6667, 0.8333, 0.4168], ["N", 0.5, 0.0, 0.4168], ["N", 0.6667, 0.3333, 0.4168], ["N", 0.8333, 0.6667, 0.4168], ["N", 0.8333, 0.1667, 0.4168], ["Ga", 0.0, 0.5, 0.3752], ["Ga", 0.1667, 0.8333, 0.3752], ["Ga", 0.0, 0.0, 0.3752], ["Ga", 0.1667, 0.3333, 0.3752], ["Ga", 0.3333, 0.6667, 0.3752], ["Ga", 0.3333, 0.1667, 0.3752], ["Ga", 0.5, 0.5, 0.3752], ["Ga", 0.6667, 0.8333, 0.3752], ["Ga", 0.5, 0.0, 0.3752], ["Ga", 0.6667, 0.3333, 0.3752], ["Ga", 0.8333, 0.6667, 0.3752], ["Ga", 0.8333, 0.1667, 0.3752], ["N", 0.1667, 0.6667, 0.3616], ["N", 0.3333, 1.0, 0.3616], ["N", 0.1667, 0.1667, 0.3616], ["N", 0.3333, 0.5, 0.3616], ["N", 0.5, 0.8333, 0.3616], ["N", 0.5, 0.3333, 0.3616], ["N", 0.6667, 0.6667, 0.3616], ["N", 0.8333, 1.0, 0.3616], ["N", 0.6667, 0.1667, 0.3616], ["N", 0.8333, 0.5, 0.3616], ["N", 0.0, 0.8333, 0.3616], ["N", 1.0, 0.3333, 0.3616], ["H", 0.3333, 1.0, 0.34], ["H", 0.1667, 0.1667, 0.34], ["H", 0.3333, 0.5, 0.34], ["H", 0.5, 0.8333, 0.34], ["H", 0.6667, 0.6667, 0.34], ["H", 0.6667, 0.1667, 0.34], ["H", 0.8333, 0.5, 0.34], ["H", 0.0, 0.8333, 0.34], ["H", 1.0, 0.3333, 0.34], ["Ga", 0.9951, 0.4983, 0.9996], ["Ga", 0.1761, 0.8386, 0.9992], ["Ga", 0.9927, 0.9918, 0.9983], ["Ga", 0.1591, 0.3263, 0.9979], ["Ga", 0.3307, 0.6682, 0.0009], ["Ga", 0.3229, 0.1652, 0.9981], ["Ga", 0.4995, 0.4995, 0.9983], ["Ga", 0.6586, 0.8421, 0.9975], ["Ga", 0.5105, 0.0275, 0.0008], ["Ga", 0.6558, 0.313, 0.9991], ["Ga", 0.8361, 0.6642, 0.9993], ["Ga", 0.8344, 0.1647, 0.0111], ["N", 0.1616, 0.6643, 0.0137], ["N", 0.335, 0.008, 0.014], ["N", 0.1567, 0.1617, 0.0133], ["N", 0.3301, 0.4965, 0.0124], ["N", 0.4961, 0.8443, 0.0131], ["N", 0.4965, 0.3309, 0.0123], ["N", 0.6666, 0.6729, 0.0111], ["N", 0.8291, 0.9948, 0.0144], ["N", 0.6739, 0.1705, 0.0192], ["N", 0.8232, 0.4903, 0.0127], ["N", 0.0035, 0.8317, 0.013], ["N", 0.0008, 0.3352, 0.0143], ["Ga", 0.1661, 0.667, 0.0548], ["Ga", 0.333, 0.0012, 0.0549], ["Ga", 0.1656, 0.1659, 0.0543], ["Ga", 0.3331, 0.499, 0.0541], ["Ga", 0.4999, 0.8355, 0.0544], ["Ga", 0.4991, 0.3328, 0.0541], ["Ga", 0.6666, 0.6675, 0.0536], ["Ga", 0.8329, 0.9958, 0.056], ["Ga", 0.6652, 0.1671, 0.0586], ["Ga", 0.8312, 0.4981, 0.0543], ["Ga", 0.0011, 0.8332, 0.0543], ["Ga", 0.0036, 0.337, 0.056], ["N", 0.0, 0.5, 0.0687], ["N", 0.1667, 0.8333, 0.0687], ["N", 0.0, 0.0, 0.0687], ["N", 0.1667, 0.3333, 0.0687], ["N", 0.3333, 0.6667, 0.0687], ["N", 0.3333, 0.1667, 0.0687], ["N", 0.5, 0.5, 0.0687], ["N", 0.6667, 0.8333, 0.0687], ["N", 0.5, 0.0, 0.0687], ["N", 0.6667, 0.3333, 0.0687], ["N", 0.8333, 0.6667, 0.0687], ["N", 0.8333, 0.1667, 0.0687], ["Ga", 0.0, 0.5, 0.1103], ["Ga", 0.1667, 0.8333, 0.1103], ["Ga", 0.0, 0.0, 0.1103], ["Ga", 0.1667, 0.3333, 0.1103], ["Ga", 0.3333, 0.6667, 0.1103], ["Ga", 0.3333, 0.1667, 0.1103], ["Ga", 0.5, 0.5, 0.1103], ["Ga", 0.6667, 0.8333, 0.1103], ["Ga", 0.5, 0.0, 0.1103], ["Ga", 0.6667, 0.3333, 0.1103], ["Ga", 0.8333, 0.6667, 0.1103], ["Ga", 0.8333, 0.1667, 0.1103], ["N", 0.1667, 0.6667, 0.1239], ["N", 0.3333, 1.0, 0.1239], ["N", 0.1667, 0.1667, 0.1239], ["N", 0.3333, 0.5, 0.1239], ["N", 0.5, 0.8333, 0.1239], ["N", 0.5, 0.3333, 0.1239], ["N", 0.6667, 0.6667, 0.1239], ["N", 0.8333, 1.0, 0.1239], ["N", 0.6667, 0.1667, 0.1239], ["N", 0.8333, 0.5, 0.1239], ["N", 0.0, 0.8333, 0.1239], ["N", 1.0, 0.3333, 0.1239], ["Ga", 0.1667, 0.6667, 0.1655], ["Ga", 0.3333, 1.0, 0.1655], ["Ga", 0.1667, 0.1667, 0.1655], ["Ga", 0.3333, 0.5, 0.1655], ["Ga", 0.5, 0.8333, 0.1655], ["Ga", 0.5, 0.3333, 0.1655], ["Ga", 0.6667, 0.6667, 0.1655], ["Ga", 0.8333, 1.0, 0.1655], ["Ga", 0.6667, 0.1667, 0.1655], ["Ga", 0.8333, 0.5, 0.1655], ["Ga", 0.0, 0.8333, 0.1655], ["Ga", 1.0, 0.3333, 0.1655], ["N", 0.0, 0.5, 0.1791], ["N", 0.1667, 0.8333, 0.1791], ["N", 0.0, 0.0, 0.1791], ["N", 0.1667, 0.3333, 0.1791], ["N", 0.3333, 0.6667, 0.1791], ["N", 0.3333, 0.1667, 0.1791], ["N", 0.5, 0.5, 0.1791], ["N", 0.6667, 0.8333, 0.1791], ["N", 0.5, 0.0, 0.1791], ["N", 0.6667, 0.3333, 0.1791], ["N", 0.8333, 0.6667, 0.1791], ["N", 0.8333, 0.1667, 0.1791], ["Ga", 0.0, 0.5, 0.2206], ["Ga", 0.1667, 0.8333, 0.2206], ["Ga", 0.0, 0.0, 0.2206], ["Ga", 0.1667, 0.3333, 0.2206], ["Ga", 0.3333, 0.6667, 0.2206], ["Ga", 0.3333, 0.1667, 0.2206], ["Ga", 0.5, 0.5, 0.2206], ["Ga", 0.6667, 0.8333, 0.2206], ["Ga", 0.5, 0.0, 0.2206], ["Ga", 0.6667, 0.3333, 0.2206], ["Ga", 0.8333, 0.6667, 0.2206], ["Ga", 0.8333, 0.1667, 0.2206], ["N", 0.1667, 0.6667, 0.2342], ["N", 0.3333, 1.0, 0.2342], ["N", 0.1667, 0.1667, 0.2342], ["N", 0.3333, 0.5, 0.2342], ["N", 0.5, 0.8333, 0.2342], ["N", 0.5, 0.3333, 0.2342], ["N", 0.6667, 0.6667, 0.2342], ["N", 0.8333, 1.0, 0.2342], ["N", 0.6667, 0.1667, 0.2342], ["N", 0.8333, 0.5, 0.2342], ["N", 0.0, 0.8333, 0.2342], ["N", 1.0, 0.3333, 0.2342], ["H", 0.3333, 1.0, 0.2559], ["H", 0.1667, 0.1667, 0.2559], ["H", 0.3333, 0.5, 0.2559], ["H", 0.5, 0.8333, 0.2559], ["H", 0.6667, 0.6667, 0.2559], ["H", 0.6667, 0.1667, 0.2559], ["H", 0.8333, 0.5, 0.2559], ["H", 0.0, 0.8333, 0.2559], ["H", 1.0, 0.3333, 0.2559], ["O", 0.855, 0.6589, 0.9609], ["Ti", 0.3758, 0.7266, 0.8811], ["La", 0.4981, 0.1131, 0.8639], ["O", 0.2997, 0.2026, 0.7393], ["N", 0.0507, 0.06, 0.6354], ["O", 0.2918, 0.1697, 0.9598], ["Ti", 0.9124, 0.7263, 0.6989], ["O", 0.656, 0.8161, 0.8421], ["La", 0.7049, 0.7058, 0.9371], ["O", 0.5826, 0.7104, 0.7849], ["O", 0.6695, 0.8504, 0.6364], ["N", 0.6494, 0.3761, 0.8526], ["N", 0.8921, 0.906, 0.7616], ["Ti", 0.3552, 0.3897, 0.7311], ["O", 0.7258, 0.138, 0.8481], ["O", 0.2264, 0.4525, 0.7428], ["O", 0.9196, 0.3207, 0.7282], ["Ti", 0.1766, 0.012, 0.6523], ["N", 0.5862, 0.1614, 0.967], ["O", 0.8323, 0.361, 0.7997], ["N", 0.0424, 0.6639, 0.7706], ["O", 0.6365, 0.2478, 0.6948], ["O", 0.1225, 0.307, 0.9595], ["La", 0.2371, 0.4927, 0.805], ["La", 0.5111, 0.6797, 0.6671], ["N", 0.1918, 0.8724, 0.6354], ["O", 0.4865, 0.4862, 0.6363], ["N", 0.4887, 0.9204, 0.8893], ["O", 0.9111, 0.1681, 0.9093], ["N", 0.0685, 0.1775, 0.7081], ["La", 0.0482, 0.6831, 0.9329], ["O", 0.4491, 0.9741, 0.7524], ["Ti", 0.7009, 0.4082, 0.815], ["La", 0.2355, 0.228, 0.8558], ["Ti", 0.0854, 0.3499, 0.7152], ["O", 0.2377, 0.6531, 0.9083], ["O", 0.9792, 0.4761, 0.9609], ["Ti", 0.7435, 0.4251, 0.8881], ["N", 0.5145, 0.4897, 0.7485], ["La", 0.0981, 0.1108, 0.9288], ["Ti", 0.1703, 0.0592, 0.7137], ["O", 0.5521, 0.3177, 0.7906], ["O", 0.3806, 0.7731, 0.6948], ["O", 0.6708, 0.3367, 0.6356], ["Ti", 0.9664, 0.8565, 0.8766], ["La", 0.5089, 0.3201, 0.6689], ["Ti", 0.5453, 0.5195, 0.7911], ["La", 0.836, 0.2629, 0.9406], ["O", 0.7062, 0.9647, 0.7111], ["Ti", 0.0127, 0.8197, 0.7597], ["O", 0.6379, 0.8663, 0.9589], ["O", 0.3334, 0.1862, 0.634], ["O", 0.3056, 0.0997, 0.6857], ["La", 0.523, 0.0146, 0.7076], ["O", 0.5044, 0.4962, 0.9589], ["N", 0.9524, 0.589, 0.6917], ["N", 0.8479, 0.6763, 0.7355], ["N", 0.2302, 0.3572, 0.8901], ["La", 0.3567, 0.0925, 0.7786], ["N", 0.4065, 0.4415, 0.8192], ["O", 0.9985, 0.0215, 0.8618], ["O", 0.9496, 0.9675, 0.9607], ["O", 0.9701, 0.757, 0.8466], ["O", 0.2257, 0.851, 0.9615], ["La", 0.5358, 0.8783, 0.809], ["O", 0.6682, 0.2536, 0.9066], ["La", 0.5793, 0.5782, 0.8619], ["O", 0.7482, 0.73, 0.6853], ["O", 0.3407, 0.6743, 0.9626], ["La", 0.3093, 0.4952, 0.9338], ["La", 0.8631, 0.9876, 0.6695], ["O", 0.3838, 0.9856, 0.8203], ["La", 0.217, 0.3542, 0.651], ["N", 0.6543, 0.5039, 0.9052], ["La", 0.1537, 0.7636, 0.8189], ["La", 0.8644, 0.0904, 0.7505], ["La", 0.7421, 0.9836, 0.8803], ["La", 0.6763, 0.7374, 0.7379], ["O", 0.792, 0.7978, 0.8911], ["N", 0.1554, 0.9044, 0.7327], ["N", 0.3071, 0.6011, 0.6371], ["La", 0.8501, 0.8611, 0.8114], ["O", 0.489, 0.6629, 0.8981], ["O", 0.3168, 0.7233, 0.7871], ["O", 0.38, 0.4319, 0.6913], ["O", 0.9335, 0.5064, 0.8963], ["Ti", 0.8536, 0.2172, 0.8186], ["La", 0.4915, 0.2832, 0.9326], ["La", 0.8447, 0.478, 0.7506], ["O", 0.0374, 0.922, 0.6835], ["O", 0.0751, 0.8842, 0.9067], ["La", 0.2482, 0.727, 0.7437], ["O", 0.3583, 0.1691, 0.8908], ["N", 0.7885, 0.0563, 0.7966], ["La", 0.4434, 0.8903, 0.9413], ["N", 0.724, 0.5849, 0.808], ["O", 0.9916, 0.5148, 0.6334], ["O", 0.1075, 0.4317, 0.6804], ["La", 0.8504, 0.358, 0.6685], ["O", 0.8598, 0.1795, 0.6389], ["La", 0.1709, 0.68, 0.664], ["N", 0.2749, 0.6453, 0.8469], ["O", 0.1156, 0.9293, 0.7938], ["N", 0.044, 0.3047, 0.83], ["La", 0.0747, 0.4262, 0.8747]]}, "definitions": "The barrier for holes is the channel's valence edge less the insulator's, and that for electrons is the insulator's conduction edge less the channel's. By our own rule, the glass's valence edge passes over one filled level for every 20 anions, which in oxides usually puts it 0.2 to 0.7 eV under the highest, and with nitrogen can put it further. Its conduction edge passes over up to as many empty levels that are spread over fewer than ten atoms.", "run_times": ["r²SCAN and HSE06 on the channel's crystal (4 atoms): 11 s on 16 vCPUs (Intel Xeon).", "melt, quench and vibrations of the glass with PET-MAD, 6 runs (97 atoms): 1,618 to 2,582 s each on 4 vCPUs (AMD EPYC).", "r²SCAN relaxation of the glass in the DFT code, 6 runs (97 atoms): 433 to 887 s each on 16 vCPUs (AMD EPYC, Intel Xeon).", "levels of the glass in the DFT code, once with HSE06 and twice with dielectric-dependent PBE0, 6 runs (97 atoms): 292 to 486 s each on 16 vCPUs (AMD EPYC, Intel Xeon).", "melt and quench of the insulator on the channel with PET-MAD, 10 runs (273 atoms): 710 to 1,673 s each on 16 vCPUs (AMD EPYC, Intel Xeon).", "r²SCAN relaxation of the stack in the DFT code, 10 runs (363 atoms): 516 to 1,423 s each on 16 vCPUs (AMD EPYC, Intel Xeon)."]}